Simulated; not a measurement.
{"formula": "ZrTiV4", "space_group": "I-4m2", "property": "a calculation that gave no result", "of": {"calculation": "magnetocrystalline anisotropy", "settings": {"functional": "r2SCAN", "self-consistent": false}}, "method": {"name": "magnetocrystalline anisotropy, for the crystal as relaxed in r²SCAN", "program": "dft"}, "notes": ["The remaining notes are on the crystal's structure and ground state.", "r²SCAN can give a metal moments that are too large, or that the real one lacks, and can choose the wrong order."], "caution": "The crystal's structure or ground state is in some doubt; see the notes after the results.", "structure": {"cell": {"a": 5.224, "c": 7.024}, "sites": [["Zr", "2a", 0, 0, 0], ["Ti", "2c", 0, 0.5, 0.25], ["V", "8i", 0.263, 0, 0.3879]], "relaxed_in": "r²SCAN", "starting_structure": "a calculated one from the Alexandria database"}, "ground_state": {"method": "r²SCAN", "program": "dft", "energy_above_hull_meV_per_atom": 97, "magnetic_order": "antiferromagnetic", "kind_of_order_is_decided_in_this_method": false}, "notes_on_the_results": {"notes": ["The anisotropy is not settled, since the spins' response to spin–orbit coupling comes out unstable. An unstable response may be the method's fault, or the calculated collinear order may be no minimum.", "The remaining notes are on the crystal's structure and ground state.", "The crystal's relaxation began in space group F-43m with 6 atoms in the primitive cell, and didn't keep that symmetry.", "The magnetic order is undecided, since the lowest states are too close to rank with confidence.", "Against the structure on which the magnetic orders were first compared, the lowest one's relaxation strains the crystal by up to 2.9% and shifts atoms by up to 0.11 Å."]}, "run_times": {"this_calculation": ["r²SCAN single point with force-theorem magnetic anisotropy, stopped by an error, 3 runs (6 atoms, 432 k-points, spin-polarised): 42 to 59 s each on 16 vCPUs, summing to 2.6 min."]}}